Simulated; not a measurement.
{"formula": "RhPtZnGa", "space_group": "Pmmm", "property": "orbital make-up of the electronic states", "method": {"name": "r²SCAN, with Löwdin's projections of the states", "program": "our DFT code", "known_error": "In our tests on 61 crystals, our DFT code and VASP agreed within 0.05 eV on a centre and 1 point on a share nine times in ten, but another choice of orbitals often changes a share by 10 to 60% of itself, and typically moves a centre by 0.1 eV, or by 0.3 for an early metal's d and 0.7 for a metal's p."}, "notes": ["Our DFT code projects the states on free atoms' orbitals, made orthogonal by Löwdin's method, and our own script averages over energy, so counts and shares are approximate.", "A shell's centre is the mean energy of the middle 80% of its filled states, over all its element's atoms, and its marks are the means around their 10% and 90% points. Its count includes its share of the bonds, so a formally empty shell has one too.", "In our tests against measurement (in arXiv:1505.05245 and arXiv:2007.11150), r²SCAN put the d states of Zn and Cd 1.6 to 3.2 eV too high.", "Energies are from the Fermi level, and states are counted down to −12 eV, or −17 for Zn 3d, Ga 4s and Ga 4p. A shell may have gaps between its marks, so its centre is a mean and needn't be a level. Weight in a distant band can pull a mark far out, and the centre too.", "Densities of states are of both spins, and are converged to about 5%, except beside narrow peaks and in dips. Those at the Fermi level are averaged over about 0.1 eV, so beside a steep edge they take in its tail.", "The rest of the states lies in shells that aren't named, such as most elements' outer s, or in no orbital, as between the atoms. Most metals' empty p shells aren't projected on, so their neighbours' counts and shares take in part of that weight.", "These states are calculated without spin–orbit coupling, which would split Pt 5d."], "structure": {"cell": {"a": 3.298, "b": 4.076, "c": 4.131}, "sites": [["Rh", "1a", 0, 0, 0], ["Pt", "1g", 0, 0.5, 0.5], ["Zn", "1d", 0.5, 0, 0.5], ["Ga", "1f", 0.5, 0.5, 0]], "relaxed_in": "r²SCAN", "starting_structure": "a calculated one from the Alexandria database"}, "values": {"filled_shells": {"Rh 4d": {"electrons_per_atom": 8.6, "centre_eV": -2.59, "lower_mark_eV": -5.4, "upper_mark_eV": -1.1}, "Pt 5d": {"electrons_per_atom": 9.1, "centre_eV": -3.78, "lower_mark_eV": -6.3, "upper_mark_eV": -1.7}, "Zn 3d": {"electrons_per_atom": 10.0, "centre_eV": -7.49, "lower_mark_eV": -7.8, "upper_mark_eV": -6.3}, "Ga 4s": {"electrons_per_atom": 1.2, "centre_eV": -7.82, "lower_mark_eV": -10.1, "upper_mark_eV": -2.8}, "Ga 4p": {"electrons_per_atom": 2.3, "centre_eV": -4.72, "lower_mark_eV": -8.2, "upper_mark_eV": -1.4}}, "states_at_the_fermi_level_per_eV_per_atom": 0.21, "mean_states_per_eV_per_atom_in_ranges_from_the_fermi_level": {"−1.5 to 0 eV": 0.47, "−0.3 to 0 eV": 0.23, "0 to 0.3 eV": 0.2, "0 to 1.5 eV": 0.32}, "shares_at_the_fermi_level_percent": {"Rh 4d": 42, "Ga 4p": 19, "Pt 5d": 16, "Ga 4s": 6, "Zn 3d": 1, "the rest": 16}, "states_at_the_fermi_level_per_eV_per_atom_of_its_element": {"Rh 4d": 0.36, "Pt 5d": 0.14, "Zn 3d": 0.007, "Ga 4s": 0.054, "Ga 4p": 0.16}}, "ground_state": {"method": "r²SCAN", "program": "our DFT code", "energy_above_hull_meV_per_atom": 37, "magnetic_order": "none"}, "repeats": [{"of": "the analysis of the shells", "report": ["Our own script projected VASP's r²SCAN states of our DFT code's structure on free atoms' orbitals, made orthogonal by Löwdin's method, so counts and shares are approximate.", "Filled states per atom, of the shells that this analysis covers, with their centre, and in brackets their mean energies around the 10% and the 90% mark: Rh 4d, 8.6 electrons at −2.58 eV (−5.36 to −1.12); Pt 5d, 9.1 electrons at −3.77 eV (−6.28 to −1.67); Zn 3d, 10.0 electrons at −7.51 eV (−7.86 to −6.40); Ga 4s, 1.2 electrons at −7.81 eV (−10.06 to −2.79); Ga 4p, 2.4 electrons at −4.71 eV (−8.16 to −1.42).", "Energies are from the Fermi level, and states are counted down to −12 eV, or −17 for Zn 3d, Ga 4s and Ga 4p. A shell may have gaps between its marks, and a little weight in a distant band can pull either one far out."]}, {"of": "the analysis of the Fermi level", "report": ["Our own script projected VASP's r²SCAN states of our DFT code's structure on free atoms' orbitals, made orthogonal by Löwdin's method, so counts and shares are approximate.", "States at the Fermi level, per eV and per atom of each element: Rh 4d 0.357, Pt 5d 0.139, Zn 3d 0.007, Ga 4s 0.054 and Ga 4p 0.160. So the states there are 42% Rh 4d, 16% Pt 5d, 1% Zn 3d, 6% Ga 4s, 19% Ga 4p and 16% in other orbitals.", "All the states, of both spins, per eV and atom: 0.213 at the Fermi level. Below it they average 0.230 over 0.3 eV and 0.475 over 1.5 eV, and above it 0.203 and 0.324.", "Within 1.5 eV of the Fermi level, and averaged over about 0.1 eV, that density is highest (1.21) at −1.40 eV. It is lowest (0.20) at +0.10 eV."]}], "notes_on_the_results": {"notes": ["Within 1.5 eV of the Fermi level the density of states, per eV and atom and averaged over about 0.1 eV, is highest (1.22) at −1.40 eV. Within 1.5 eV of the Fermi level it is lowest (0.20) at +0.10 eV."]}, "run_times": {"this_property": ["Our DFT code, r²SCAN single point with density of states (4 atoms, 891 k-points, 5,120-point k-mesh for the density of states): 31 s on 4 vCPUs (AMD EPYC)."]}}